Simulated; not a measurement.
{"formula": "Sr2InSbO6", "space_group": "P2_1/c", "property": "spin–orbit splittings at the band edges", "method": {"name": "r²SCAN with spin–orbit coupling", "program": "dft", "known_error": "In our tests on 11 semiconductors with no atom heavier than tellurium, r²SCAN's split-off energies were typically 5% under the measured ones (in Carrier and Wei, arXiv:cond-mat/0403409), while its gaps are usually too narrow, and its spin splittings have had only one test against measurement (Sakano et al., arXiv:1205.3005)."}, "notes": ["The bands, and so the gap, were made self-consistent with spin–orbit coupling, with no atom moved.", "The crystal has an inversion, which with time reversal keeps every level twofold, so no band's spins are split.", "Coordinates of k are in the reciprocal axes of the conventional cell.", "The remaining notes are on the crystal's structure and ground state.", "The gap in r²SCAN is typically 20 to 30% too narrow, by our tests."], "caution": "The crystal's structure or ground state is in some doubt; see the notes after the results.", "structure": {"cell": {"a": 5.736, "b": 5.754, "c": 9.925, "beta": 125.2}, "sites": [["Sr", "4e", 0.2563, 0.0298, 0.75], ["In", "2a", 0, 0, 0], ["Sb", "2d", 0.5, 0, 0.5], ["O", "4e", 0.1901, 0.016, 0.2604], ["O", "4e", 0.2628, 0.7064, 0.0362], ["O", "4e", 0.3338, 0.2258, 0.038]], "relaxed_in": "r²SCAN", "starting_structure": "a calculated one from the Materials Project"}, "values": {"r²SCAN_gap_without_the_coupling_eV": 2.64, "r²SCAN_gap_with_the_coupling_eV": 2.64, "valence_top_at": "zone-boundary point k = (0.5, 0.5, −0.5)", "conduction_bottom_at": "Γ", "valence_spin_splitting_meV": 0, "valence_spin_splitting_coefficient_α_eV_Å": 0, "conduction_spin_splitting_meV": 0, "conduction_spin_splitting_coefficient_α_eV_Å": 0}, "measured": ["Measured: band gap 4.2 eV (powder, diffuse reflectance)."], "ground_state": {"method": "r²SCAN", "program": "dft", "energy_above_hull_meV_per_atom": 0, "magnetic_order": "none"}, "notes_on_the_results": {"notes": ["Without the coupling, neither edge is a threefold level that lies clear of the other bands, so no split-off energy is given.", "The remaining notes are on the crystal's structure and ground state.", "Learned potentials relaxed some other structures of this formula and put them higher, and DFT didn't calculate them, so one may still be lower."]}, "run_times": {"this_property": ["r²SCAN+SOC single point with band energies (20 atoms, 36 k-points, with a search for the band edges over many further k-points): 16 s on 16 vCPUs (AMD EPYC)."]}}